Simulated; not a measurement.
{"formula": "Sr4Au3In", "space_group": "Pmm2", "property": "relaxed structure and formation energy", "method": {"name": "r²SCAN", "program": "dft", "known_error": "On alloys and other crystals with few anions or none in our tests, it missed measured formation enthalpies by 0.05 eV per atom and volumes by 1.5% on average. Its competing phases and elements may have used any of our builds. Put on one zero, their energies agreed within 0.13 meV per atom in nine of ten, but about one magnetic run in fifty ended in another state."}, "notes": ["A learned potential took the relaxation's first steps, and DFT finished it. No distortion of lower symmetry was looked for, except any that an order of spins or orbitals brings, so the crystal may be unstable against one.", "The values with spin–orbit coupling rest on a further run, with no atom moved. All the others leave it out.", "The hull is built from a list of measured and predicted phases of these elements, in the same method. Most of those were relaxed by a learned potential and then loosely by DFT, which in a few left the potential's cell as it was.", "In our tests the cohesive energies of 22 transition metals missed by 0.4 eV per atom on average, and a compound carries its elements' errors in proportion.", "The states at the Fermi level are averaged over about 0.1 eV.", "A label such as Sr1 counts that element's sites, in the structure's order.", "The formation energy is relative to fcc Sr (ferromagnetic in r²SCAN, unlike the real metal; the moments lower that metal by about 8 meV per Sr atom), fcc Au and tetragonal In.", "Our list of phases has no other structure of this formula, so none was compared."], "values": {"formation_energy_eV_per_atom": -0.716, "energy_above_hull_meV_per_atom": 41, "cohesive_energy_eV_per_atom": 3.2, "band_gap_eV": 0.0, "states_at_fermi_level_per_eV_per_atom": 0.62, "unenhanced_sommerfeld_coefficient_mJ_per_K2_per_mol_of_atoms": 1.47, "density_g_per_cm3": 7.09, "volume_Å3_per_atom": 30.93, "magnetic_order": "none", "formation_energy_with_spin_orbit_eV_per_atom": -0.718, "band_gap_with_spin_orbit_eV": 0.0, "states_at_fermi_level_with_spin_orbit_per_eV_per_atom": 0.63, "dimensions_of_bonding": 3, "is_polar": true, "nearest_neighbours_Å": {"Au–In": 2.94, "Au–Au": 2.99, "Sr–Au": 3.25}, "neighbours": {"Sr1": "3 Au (2 at 3.35 and 1 at 3.36 Å), 4 In at 3.36 Å and 8 Sr (4 at 4.20, 2 at 4.23 and 2 at 4.32 Å)", "Sr2": "5 Au (1 at 3.25 and 4 at 3.37 Å), 2 In at 3.37 Å and 4 Sr at 4.10 Å", "Sr3": "7 Au (2 at 3.30, 4 at 3.33 and 1 at 3.42 Å) and 6 Sr (2 at 4.00 and 4 at 4.10 Å)", "Sr4": "6 Au (2 at 3.27 and 4 at 3.32 Å), 1 In at 3.56 Å and 8 Sr (2 at 4.00, 4 at 4.20 and 2 at 4.32 Å)", "Au1 and Au2": "2 Au at 2.99 Å and 7 Sr at 3.25 to 3.36 Å", "Au3": "2 In at 2.94 Å (111° apart) and 7 Sr (2 at 3.35, 4 at 3.37 and 1 at 3.42 Å)", "In": "2 Au at 2.94 Å (111° apart) and 7 Sr (4 at 3.36, 2 at 3.37 and 1 at 3.56 Å)"}, "lowest_mixture_of_other_formulas": [{"formula": "SrAu", "space_group": "P2_1/m", "share_of_atoms": 0.75, "formation_energy_eV_per_atom": -0.822, "structure_is_from": "the Materials Project"}, {"formula": "SrIn", "space_group": "Fdd2", "share_of_atoms": 0.25, "formation_energy_eV_per_atom": -0.564, "structure_is_from": "the Materials Project"}], "energy_above_that_mixture_meV_per_atom": 41}, "structure": {"cell": {"a": 4.324, "b": 4.835, "c": 11.839}, "sites": [["Sr", "1a", 0, 0, 0], ["Sr", "1b", 0, 0.5, 0.2935], ["Sr", "1c", 0.5, 0, 0.5056], ["Sr", "1d", 0.5, 0.5, 0.7747], ["Au", "1a", 0, 0, 0.7164], ["Au", "1b", 0, 0.5, 0.5677], ["Au", "1c", 0.5, 0, 0.2164], ["In", "1d", 0.5, 0.5, 0.0753]], "relaxed_in": "r²SCAN", "before_relaxation": {"source": "a calculated one from the Alexandria database", "space_group": "Pmm2", "cell": {"a": 4.331, "b": 4.847, "c": 11.99}, "sites": [["Sr", "1a", 0, 0, 0], ["Sr", "1b", 0, 0.5, 0.2959], ["Sr", "1c", 0.5, 0, 0.5081], ["Sr", "1d", 0.5, 0.5, 0.777], ["Au", "1a", 0, 0, 0.721], ["Au", "1b", 0, 0.5, 0.5682], ["Au", "1c", 0.5, 0, 0.2212], ["In", "1d", 0.5, 0.5, 0.0755]]}}, "notes_on_the_results": {"notes": ["The relaxed crystal is itself among the listed phases, one from Alexandria.", "No lower state came from starting with parallel spins."]}, "run_times": {"relaxation_and_ground_state": ["The learned potential PET-MAD, first guess at the structure, which DFT may not use (8 atoms): 12 s on 4 vCPUs (AMD EPYC).", "r²SCAN single point, 5 runs (8 atoms): from 18 s (128 k-points, light settings) to 37 s (128 k-points, spin-polarised, light settings) on 4 vCPUs (AMD EPYC), summing to 2.1 min.", "r²SCAN relaxation (8 atoms, 180 k-points, 4 steps): 10 s on 16 vCPUs (AMD EPYC).", "r²SCAN single point with band energies (8 atoms, 192 k-points, bands at 177 k-points): 16 s on 16 vCPUs (AMD EPYC).", "r²SCAN single point with density of states (8 atoms, 108 k-points, 864-point k-mesh for the density of states): 16 s on 16 vCPUs (AMD EPYC).", "r²SCAN+SOC single point with density of states (8 atoms, 108 k-points, 864-point k-mesh for the density of states): 52 s on 16 vCPUs (AMD EPYC).", "Together these used 34 vCPU-minutes."]}}